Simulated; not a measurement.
{"formula": "Cr2(PO4)3", "space_group": "R-3c", "property": "Bader charges", "method": {"name": "r²SCAN+U (U = 1 eV on Cr), with Bader's analysis of the density", "program": "our DFT code", "known_error": "In our tests on over 100 crystals, our DFT code's and VASP's mean charges of an element differed by 0.01 e in the median, and by about 0.3 e at most, in perchlorates, where our DFT code's match a calculation with all the electrons."}, "notes": ["Sites are numbered by element in the order of the structure's list, and are given only where an element's atoms differ by 0.05 e or more.", "A Bader charge is not an oxidation state: in a salt it's usually smaller, and in an alloy it also counts how the atoms share the space.", "Our own script averages the atoms' charges, and gives any maximum of the density on a bond between two like atoms of a non-metal or metalloid to those atoms.", "Electrons between the atoms, as in an electride, count as an atom's unless the density has a maximum there.", "The remaining notes are on the crystal's structure and ground state.", "r²SCAN+U can choose the wrong magnetic order, or give one to a crystal that really has none."], "caution": "The crystal's structure or ground state is in some doubt; see the notes after the results.", "structure": {"cell": {"a": 8.418, "c": 20.819}, "sites": [["Cr", "12c", 0, 0, 0.1386], ["P", "18e", 0.2846, 0, 0.25], ["O", "36f", 0.0173, 0.1932, 0.1895], ["O", "36f", 0.0251, 0.1898, 0.9145]], "relaxed_in": "r²SCAN+U (U = 1 eV on Cr)", "starting_structure": "a calculated one from the Alexandria database"}, "values": {"mean_charges_e": {"Cr": 2.24, "P": 3.92, "O": -1.35}, "charges_of_unlike_sites_e": {"O1": -1.39, "O2": -1.32}, "mean_basin_volumes_Å3": {"Cr": 6.5, "P": 2.8, "O": 15.6}}, "ground_state": {"method": "r²SCAN+U", "program": "our DFT code", "energy_above_hull_meV_per_atom": 81, "magnetic_order": "ferromagnetic"}, "notes_on_the_results": {"notes": ["The basins leave out 2% of the cell, where the density is under 0.001 electrons per bohr³.", "The remaining notes are on the crystal's structure and ground state.", "A distortion to a lower symmetry shifts atoms by up to 0.01 Å, which is averaged out in the structure that is given.", "The crystal comes out as a metal with its U, which suits insulators: a U favours moments, and an order of charges or orbitals that would open a gap can be missed."]}, "run_times": {"this_property": ["Our DFT code, r²SCAN+U single point with Bader charges (34 atoms, 6×6×6 k-mesh, spin-polarised): 2.0 min on 16 vCPUs (AMD EPYC)."]}}